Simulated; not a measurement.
{"formula": "SrOsO3", "space_group": "Pnma", "property": "surface energy and work function", "of": {"face": "(0 1 0)", "terminations": ["SrO, with O at 1.73 Å beneath it as cut", "O, with Os at 0.25 Å beneath it as cut"]}, "method": {"name": "r²SCAN on a slab", "program": "dft", "known_error": "In our r²SCAN tests on four faces of Fe and Ni, work functions were 0.25 to 1.0 eV too low, and Fe's mean surface energy matched measurement; other magnets' are untested."}, "notes": ["The slab was started in the crystal's magnetic order, and no other was tried at the face.", "The surface stress is rough: in our test on one face of a metal, it went from 0.8 to 1.9 N/m with the mesh and the thickness.", "The moments are sizes, for each element's outermost atoms, however deep those lie. Each is within a sphere whose radius is about 0.4 of its atom's shortest bond, so a change in that bond at the face changes the value by that alone.", "The cut breaks 19.2 Sr–O (2.51 to 2.76 Å) and 6.4 Os–O (2.01 Å) bonds per nm², for the two new faces together.", "The slab's two sides differ, so its energy and stress are their means, and any pair of numbers is in the order of the terminations.", "The slab is bare and stoichiometric. A learned potential (PET-OMat) chose its cut and starting positions, from which r²SCAN relaxed it, with its middle held. A reconstruction may have been missed, and no other thickness was tried.", "The values leave out spin–orbit coupling.", "The remaining notes are on the crystal's structure and ground state.", "A real form can lie above another if it is made at high pressure or temperature. DFT can also misrank two forms, as r²SCAN puts rutile above anatase, and hcp Co above bcc.", "Without a U, r²SCAN can turn an insulating oxide or halide with moments into a metal.", "The magnetic orders were compared without spin–orbit coupling, which is strong on Os, and can change which is lowest.", "r²SCAN can give a metal moments that are too large, or that the real one lacks, and can choose the wrong order."], "caution": "Some of these results are doubtful; see the notes after them.", "values": {"mean_surface_energy_J_per_m2": 1.35, "work_function_eV": [1.51, 5.03], "mean_tensile_surface_stress_averaged_over_directions_N_per_m": 4.4, "outer_atoms_move_out_from_slab_middle_A": [{"Sr": -0.14, "O": 0.04}, {"O": -0.03}], "moment_within_spheres_of_topmost_atoms_μB": [{"Os": 0.97}, {"Os": 1.06}], "their_moment_within_spheres_in_the_crystal_μB": [{"Os": 0.99}, {"Os": 0.99}]}, "structure": {"cell": {"a": 5.563, "b": 7.905, "c": 5.608}, "sites": [["Sr", "4c", 0.0263, 0.25, 0.4964], ["Os", "4a", 0, 0, 0], ["O", "4c", 0.4957, 0.25, 0.5606], ["O", "8d", 0.2176, 0.5312, 0.7179]], "relaxed_in": "r²SCAN", "starting_structure": "a calculated one from the Materials Project", "slab": {"atoms": 40, "thickness_A": 15.8, "surface_cell": {"a": 5.56, "b": 5.61, "gamma": 90.0}}}, "ground_state": {"method": "r²SCAN", "program": "dft", "energy_above_hull_meV_per_atom": 70, "magnetic_order": "ferromagnetic"}, "notes_on_the_results": {"notes": ["Those differ slightly, which adds to the error of any difference between the runs, and can by itself fail a check.", "The final run, on a finer mesh than the relaxation's, leaves forces of up to 0.10 eV/Å, so the moves are rough.", "Another cut of this face gives 1.3 J/m².", "The remaining notes are on the crystal's structure and ground state.", "Another structure of this formula, one from Alexandria in space group C2/m, lies 68 meV per atom below the crystal.", "Spin–orbit coupling takes the ground state's density of states at the Fermi level from 0.22 to 0.30 per eV per atom.", "By the formula's charges, its Os has four 5d electrons, and in an octahedron spin–orbit coupling usually leaves such an ion with no moment (J = 0). So the real crystal may well have no moments on Os, and no order of them. In our tests K₂OsBr₆ and Ba₂YIrO₆ kept their moments even with the coupling, though both are really non-magnetic (Warzanowski et al., doi:10.1103/PhysRevB.108.125120, 2023; and Hammerath et al., arXiv:1707.06027, 2017)."]}, "run_times": {"this_property": ["The learned potential PET-OMat, first guess at the structure, which DFT may not use (20 atoms): 10 s on 4 vCPUs (AMD EPYC).", "The learned potential PET-OMat, screening and relaxations of candidate slabs, 3 runs (at most 96 atoms): from 75 s (1 face) to 6.7 min (12 faces) on 16 vCPUs, summing to 9.3 min.", "r²SCAN relaxation in a fixed cell, 3 runs (40 atoms, 35 k-points, spin-polarised, cell with vacuum): from 35 min (11 steps) to 40 min (19 steps) on 16 vCPUs, summing to 1.9 h.", "r²SCAN single point (40 atoms, 70 k-points, spin-polarised, cell with vacuum): 2.2 min on 16 vCPUs (AMD EPYC).", "r²SCAN single point (20 atoms, 840 k-points, spin-polarised): 4 s on one H100 GPU.", "r²SCAN single point, 2 runs (20 atoms, spin-polarised): 2.5 min (840 k-points) and 3.3 min (900 k-points) on 4 vCPUs (Intel Xeon).", "r²SCAN relaxation in a fixed cell, 2 runs (40 atoms, 49 k-points, spin-polarised, cell with vacuum): 2.5 min (8 steps) and 6.6 min (6 steps) on 16 vCPUs.", "r²SCAN single point, 3 runs (40 atoms, spin-polarised, cell with vacuum): from 3.4 min (70 k-points) to 5.1 min (100 k-points) on 16 vCPUs (Intel Xeon), summing to 12 min.", "Together these used 40 vCPU-hours and 4 s of an H100.", "These runs were for 4 cuts of its faces together."]}}